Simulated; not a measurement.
{"formula": "Ca3Ti2O7", "space_group": "Cmc2_1", "property": "core-level shift in X-ray photoemission", "of": {"line": "Ca 2p", "reference": "calcium, in space group 225"}, "method": {"name": "r²SCAN without spin–orbit coupling, with a core electron taken out of one atom in a supercell of 144 atoms, and the valence electrons relaxed (ΔSCF). Our own script subtracts the reference crystal's result", "program": "VASP 6.6.1, with our DFT code and pydefect 0.10.1 for a charged supercell's images", "known_error": "In our tests on 16 lines of oxides with a gap, 11 shifts were 0.4 to 1.5 eV above the measured ones, by 1.1 on average, and the others, which were Ti's and those of the narrow-gap Bi₂O₂Se, were up to 0.8 below them."}, "notes": ["The hole leaves the supercell charged. The screening part includes a correction of +0.35 eV for its periodic images, with the electrons' permittivity of 4.8 to 4.9 that our DFT code gives in r²SCAN.", "Counted from the valence band's top, as the known error's measurements of such crystals are too, a shift tells as much of that top as of the atom's charge. Counted from the Fermi level, as most spectra are, the line would lie higher by up to that top's real distance from the conduction band. The top is r²SCAN's, whose error differs between kinds of state, so a small shift between two crystals with unlike tops may be the functional's.", "The sites of Ca are numbered as the structure lists them, and a value without a site is the mean over its atoms.", "A positive shift is a higher binding energy than the reference's. The initial-state part is from the level's depth in the ground state, and the screening part is positive where the hole is screened less well than in the reference. Satellites, vibrations and surfaces are left out.", "The level's depth is from the crystal's own cell, and the screening part from two runs of the supercell with the same settings, with the hole and without. There the hole's atom is a species of its own, and the others may have softer PAW files.", "The reference was calculated at its measured structure.", "The remaining notes are on the crystal's structure and ground state.", "The gap in r²SCAN is typically 20 to 30% too narrow, by our tests."], "values": {"binding_energy_from_the_valence_band_top_eV": 343.79, "binding_energy_shift_eV": -2.41, "initial_state_part_eV": -4.76, "screening_part_eV": 2.35, "binding_energy_from_the_valence_band_top_by_site_eV": {"Ca1": 343.98, "Ca2": 343.69}, "binding_energy_shift_by_site_eV": {"Ca1": -2.22, "Ca2": -2.51}, "initial_state_part_by_site_eV": {"Ca1": -4.59, "Ca2": -4.85}, "screening_part_by_site_eV": {"Ca1": 2.37, "Ca2": 2.34}, "counted_from": "the valence band's top", "reference_counted_from": "the Fermi level"}, "structure": {"cell": {"a": 19.387, "b": 5.406, "c": 5.451}, "sites": [["Ca", "4a", 0, 0.2463, 0], ["Ca", "8b", 0.1876, 0.2415, 0.076], ["Ti", "8b", 0.0996, 0.2499, 0.5438], ["O", "4a", 0, 0.3214, 0.5517], ["O", "8b", 0.0843, 0.0388, 0.2446], ["O", "8b", 0.1121, 0.4601, 0.8241], ["O", "8b", 0.1976, 0.1862, 0.5164]], "relaxed_in": "r²SCAN", "starting_structure": "a calculated one from the Materials Project"}, "ground_state": {"method": "r²SCAN", "program": "our DFT code", "energy_above_hull_meV_per_atom": 11, "magnetic_order": "none"}, "run_times": {"this_property": ["Our DFT code, r²SCAN DFPT permittivity and Born charges with their ground state (24 atoms, 72 k-points): 2.2 min on 16 vCPUs (AMD EPYC).", "pydefect, image-charge correction: 2 s on 4 vCPUs (AMD EPYC).", "Its runs, timed or not, include those on its reference."]}}